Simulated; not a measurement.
{"material": "amorphous B₆₉P₂₃Sr₈ oxide", "family": "silicate glasses and oxynitrides", "design": {"base": "B", "second": "P", "second_percent": 23, "third": "Sr", "third_percent": 8, "fourth": null, "fourth_percent": 0, "nitrogen": 0}, "nominal_atomic_percent": {"B": 25.65, "O": 62.83, "P": 8.55, "Sr": 2.97}, "method": "One cell of this glass, which learned potentials quenched from the melt and DFT then relaxed. One cell's values scatter about the glass's. Springs kept the hot anions from pairing. So fast a quench leaves more disorder than a real glass has, and the composition may really crystallise or unmix. VASP then calculated the cells in r²SCAN+rVV10 at one k-point, without spin. A cell counts as relaxed if no force is over 0.15 eV/Å. A learned potential proposes how the ions follow a strain or a field, and directions in which it slides are pinned. That can leave one cell's modulus a fifth too high. The moduli are Voigt's averages, an upper bound. Neighbours are counted within 1.32 times the cation's usual distance to its three nearest anions, and their means are over the cations. The mean bond length averages each kind of bond's median. The formation energy is from the elements' crystals and molecules, whose runs had their own cutoff and k-meshes, with no correction. The electrons' responses are plain r²SCAN's. The spectrum is of independent electrons on a finer mesh, with the empty bands raised by HSE06's shift. Tauc's line is fitted where α is 30,000 to 200,000 per cm, and no gap is given where it ends well below the cells' lowest transitions. The index is at 633 nm, from ε∞ in a finite field, with that spectrum's dispersion.", "check_against_measurements": {"summary": "Against measurements on dense films and bulk glasses of oxides and oxynitrides, this method's mean error, and its root-mean-square error in a change, were: density 1% low and 5% (45 cases); Young's modulus 18% low and 21% (29 cases); index 1% high and 3% (34 cases); dielectric constant κ 3% low and 37% (76 cases); Tauc gap 13% low and 23% (31 cases, and 1 with no value). Over amorphous materials of all sorts, they were 1% high and 2% for 50 bond lengths, and 1% high and 13% for 53 coordination numbers. No formation energy or thermal conductivity was compared.", "properties": {"density": {"bar": "met", "least_change_taken_as_resolved": "12%"}, "Young's modulus": {"bar": "missed, with an error in a change of 21% (23% among films), against a bar of 11% and 64% for predicting no change", "least_change_taken_as_resolved": "26%"}, "refractive index": {"bar": "missed, with an error in a change of 4.1% among films, against a bar of 3.5% and 19% for predicting no change", "least_change_taken_as_resolved": "7%"}, "dielectric constant κ": {"bar": "missed, with an error in a change of 37% (45% among films), against a bar of 15% and 90% for predicting no change", "least_change_taken_as_resolved": "57%"}, "Tauc gap": {"bar": "missed, with an error in a change of 23%, against a bar of 9% and 39% for predicting no change", "least_change_taken_as_resolved": "26%"}, "mean bond length": {"bar": "missed, with an error in a change of 2.7% among films, against a bar of 2% and 22% for predicting no change", "least_change_taken_as_resolved": "4%"}, "mean coordination number": {"bar": "missed, with an error in a change of 13% (15% among films), against a bar of 10% and 69% for predicting no change", "least_change_taken_as_resolved": "17%"}}}, "atoms_in_the_cell": {"B": 25, "O": 63, "P": 9, "Sr": 3}, "density_g_per_cm3": 2.567, "youngs_modulus_gpa": 50.075, "mean_coordination": 3.757, "mean_bond_length_angstrom": 1.61, "formation_energy_ev_per_atom": -2.566, "bulk_modulus_gpa": 39.329, "shear_modulus_gpa": 19.442, "failures": [], "structure_from_the_learned_potential": {"cubic_cell_side_angstrom": 10.518, "positions_angstrom": {"B": [[6.55, 10.311, 5.963], [3.768, 10.475, 5.92], [8.479, 2.863, 2.159], [5.139, 4.367, 10.22], [3.232, 8.287, 4.789], [7.222, 5.813, 3.759], [4.113, 3.087, 8.379], [6.609, 1.492, 2.994], [2.747, 10.448, 8.314], [5.398, 1.268, 7.596], [4.933, 2.946, 4.087], [3.657, 6.885, 1.176], [1.068, 6.462, 1.344], [2.186, 7.134, 6.631], [8.644, 6.51, 7.709], [7.105, 5.831, 9.42], [5.56, 5.439, 1.869], [6.314, 3.229, 6.364], [2.384, 5.873, 9.889], [2.664, 4.088, 4.377], [0.874, 10.149, 9.905], [7.668, 9.807, 2.368], [3.182, 5.175, 7.665], [9.051, 10.126, 0.291], [2.793, 6.309, 3.45]], "O": [[5.919, 5.066, 9.385], [2.347, 5.161, 8.731], [5.222, 4.357, 1.074], [0.819, 1.006, 5.511], [1.218, 6.081, 0.009], [1.953, 9.34, 3.072], [3.571, 6.279, 10.404], [4.1, 1.778, 7.997], [1.919, 3.211, 5.103], [8.711, 2.714, 8.956], [3.713, 9.864, 9.189], [8.712, 7.914, 5.599], [9.369, 3.346, 5.792], [6.412, 9.054, 5.322], [6.277, 2.367, 7.373], [10.243, 3.781, 0.111], [7.734, 2.287, 3.097], [5.969, 0.431, 8.683], [5.354, 2.076, 3.116], [9.209, 5.65, 6.77], [3.913, 9.401, 5.003], [0.749, 8.73, 9.444], [9.732, 3.348, 2.498], [5.015, 0.5, 0.506], [3.179, 6.205, 6.751], [10.062, 0.18, 10.111], [8.246, 5.185, 4.453], [2.21, 5.36, 4.238], [5.643, 3.139, 5.197], [5.754, 8.837, 9.925], [6.97, 8.711, 1.639], [1.604, 10.111, 0.705], [3.592, 7.293, 3.917], [3.362, 1.206, 5.262], [1.223, 7.205, 7.596], [6.87, 7.109, 4.013], [8.224, 9.208, 10.08], [0.762, 7.848, 1.547], [7.696, 0.363, 6.132], [7.119, 6.905, 10.503], [8.747, 10.385, 1.581], [2.522, 6.25, 2.075], [3.838, 3.712, 3.749], [0.087, 5.583, 1.973], [10.43, 9.369, 7.146], [3.266, 8.304, 1.143], [8.015, 2.976, 0.852], [1.632, 3.622, 1.636], [6.665, 0.19, 2.799], [2.088, 7.985, 5.58], [8.287, 9.148, 3.556], [8.276, 5.025, 9.912], [4.912, 6.611, 1.809], [4.287, 3.379, 9.719], [2.901, 10.185, 7.013], [7.138, 4.339, 6.507], [7.383, 6.397, 8.146], [1.598, 0.402, 8.91], [5.267, 0.322, 6.41], [3.942, 4.069, 7.426], [1.872, 1.494, 3.267], [6.583, 5.144, 2.774], [9.471, 7.383, 8.392]], "P": [[0.189, 8.264, 8.095], [8.75, 3.604, 10.114], [7.611, 8.31, 4.698], [5.079, 10.284, 9.747], [0.246, 4.089, 1.583], [1.949, 1.643, 4.744], [1.926, 8.918, 1.646], [7.043, 8.391, 0.167], [8.539, 4.554, 5.874]], "Sr": [[3.366, 1.99, 1.458], [0.087, 9.365, 4.649], [9.612, 1.265, 7.283]]}}, "structure_relaxed_by_dft": {"cubic_cell_side_angstrom": 10.559, "positions_angstrom": {"B": [[6.567, 10.363, 5.97], [3.784, 10.51, 5.955], [8.515, 2.869, 2.147], [5.157, 4.401, 10.253], [3.234, 8.323, 4.802], [7.242, 5.836, 3.786], [4.128, 3.108, 8.409], [6.641, 1.489, 2.998], [2.762, 10.468, 8.367], [5.414, 1.274, 7.627], [4.968, 2.965, 4.104], [3.669, 6.917, 1.181], [1.078, 6.477, 1.343], [2.185, 7.169, 6.65], [8.682, 6.537, 7.726], [7.127, 5.855, 9.447], [5.582, 5.468, 1.877], [6.342, 3.235, 6.384], [2.395, 5.904, 9.921], [2.688, 4.095, 4.389], [0.869, 10.178, 9.951], [7.693, 9.83, 2.381], [3.19, 5.2, 7.683], [9.085, 10.155, 0.3], [2.806, 6.329, 3.455]], "O": [[5.927, 5.111, 9.414], [2.366, 5.197, 8.758], [5.258, 4.392, 1.068], [0.829, 1.016, 5.528], [1.228, 6.105, 0.005], [1.932, 9.365, 3.089], [3.584, 6.318, 10.442], [4.12, 1.792, 8.038], [1.948, 3.216, 5.127], [8.784, 2.743, 8.986], [3.738, 9.909, 9.247], [8.727, 7.958, 5.633], [9.415, 3.373, 5.805], [6.436, 9.094, 5.345], [6.295, 2.373, 7.399], [10.273, 3.826, 0.117], [7.765, 2.292, 3.08], [5.982, 0.42, 8.709], [5.388, 2.078, 3.145], [9.238, 5.678, 6.775], [3.92, 9.435, 5.03], [0.73, 8.757, 9.482], [9.767, 3.361, 2.492], [5.052, 0.517, 0.498], [3.174, 6.23, 6.763], [10.099, 0.173, 10.164], [8.265, 5.2, 4.48], [2.24, 5.366, 4.239], [5.657, 3.162, 5.226], [5.781, 8.886, 9.981], [7.0, 8.733, 1.642], [1.6, 10.124, 0.714], [3.586, 7.33, 3.926], [3.368, 1.204, 5.31], [1.234, 7.26, 7.629], [6.897, 7.134, 4.056], [8.253, 9.236, 10.127], [0.771, 7.864, 1.556], [7.712, 0.394, 6.114], [7.141, 6.942, 10.527], [8.78, 10.404, 1.594], [2.538, 6.265, 2.074], [3.862, 3.717, 3.763], [0.109, 5.588, 1.987], [10.468, 9.409, 7.184], [3.265, 8.341, 1.167], [8.06, 2.98, 0.835], [1.628, 3.608, 1.636], [6.694, 0.182, 2.809], [2.085, 8.018, 5.592], [8.304, 9.163, 3.574], [8.283, 5.034, 9.958], [4.926, 6.641, 1.818], [4.307, 3.411, 9.751], [2.93, 10.217, 7.063], [7.186, 4.338, 6.528], [7.426, 6.414, 8.173], [1.611, 0.381, 8.962], [5.283, 0.321, 6.437], [3.952, 4.089, 7.452], [1.916, 1.5, 3.297], [6.598, 5.174, 2.796], [9.514, 7.41, 8.404]], "P": [[0.186, 8.298, 8.129], [8.79, 3.626, 10.148], [7.629, 8.343, 4.724], [5.108, 10.327, 9.789], [0.251, 4.095, 1.588], [1.969, 1.649, 4.774], [1.921, 8.943, 1.663], [7.071, 8.42, 0.17], [8.575, 4.571, 5.891]], "Sr": [[3.395, 1.991, 1.476], [0.074, 9.416, 4.685], [9.628, 1.285, 7.282]]}}, "run_times": ["melt and quench on the learned potential PET-MAD-S 1.6 (with VASP's single points, to correct its pressure), 6 runs (99 to 100 atoms): 6,708 to 10,447 s each on 4 vCPUs (AMD EPYC).", "r²SCAN+rVV10 relaxation in VASP, 6 runs (99 to 100 atoms): 218 to 578 s each on 16 vCPUs (AMD EPYC).", "r²SCAN response to a field in VASP, 4 runs (99 to 100 atoms): 1,198 to 1,884 s each on 16 vCPUs (AMD EPYC).", "r²SCAN response to a field in VASP (again, by damped steps, as the Born charges had missed their sum rule), 2 runs (99 to 100 atoms): 1,043 to 1,877 s each on 16 vCPUs (AMD EPYC, Intel Xeon).", "r²SCAN+rVV10 force constants in VASP, 4 runs (99 to 100 atoms): 675 to 942 s each on 16 vCPUs (AMD EPYC).", "r²SCAN+rVV10 elastic constants in VASP, 5 runs (99 to 100 atoms): 787 to 1,000 s each on 16 vCPUs (AMD EPYC).", "HSE06 levels in VASP, 4 runs (99 to 100 atoms): 121 to 187 s each on 16 vCPUs (AMD EPYC).", "r²SCAN optical spectrum in VASP, 4 runs (99 to 100 atoms): 360 to 721 s each on 16 vCPUs (AMD EPYC).", "r²SCAN+rVV10 elastic constants in VASP, with no result: 819 s on 16 vCPUs (AMD EPYC)."]}